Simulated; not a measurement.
{"molecule": "TiHCl", "what": "The cross section and rate for the ionisation of chlorohydridotitanium by electrons, with its polarisability, in the gas", "formula": "HClTi", "about": "Each species is calculated as one molecule in vacuum, in its lowest form found. Molecules are chosen to fill series, and some have never been made.", "series": ["The ions of MHCl, in the gas", "The ions of TiClX, in the gas", "The ions of TiHX, in the gas", "The ions of TiHₙCl, in the gas", "The ions of TiH₂₋ₙClₙ, in the gas", "The ions of TiHClₙ, in the gas"], "method": {"structure": "The lowest form found of the neutral, a triplet, from starts that the learned potential OrbMol-v2 proposed. It was relaxed in ωB97X-D3(BJ), in PySCF.", "cross_section": "The binary-encounter-Bethe (BEB) model of Kim and Rudd (Phys. Rev. A 50, 3954), a formula with no fitted constant, on the binding and kinetic energies of Hartree–Fock orbitals from PySCF 2.15.1. Those are in def2-TZVP. The level with the largest share (83%) of the orbital that ωB97X-D3(BJ)'s ion lacks is moved to ωB97M-V's vertical ionisation energy, as is any that lies above that, and the others keep Hartree–Fock's energies, which are often too deep. The rates depend strongly on those levels, so they're rougher than the peak. It's the total over all the ions that a collision gives, but leaves out excitation followed by autoionisation. Orbitals of like energies are listed together. Atoms beyond Ne have that basis uncontracted, and SBKJC core potentials, after Huo and Kim (Chem. Phys. Lett. 319, 576). Ionisation from those cores is left out.", "on_G₀W₀'s_levels": "The same sum, on ωB97X-D3(BJ)'s orbitals in that basis, with their binding energies from PySCF's G₀W₀ (density-fitted, by analytic continuation), and with no level moved. Each estimates a band of the photoelectron spectrum, without spin–orbit coupling, though beyond about 20 eV a real band often breaks up into satellites. Levels that DFT puts deeper than 40 eV only keep DFT's energies, and are marked so. A level's make-up is Löwdin's, in the free atoms' orbitals. Each spin has levels of its own, which only roughly stand for the ion's multiplets.", "dipole_and_polarisability": "ωB97M-V without its VV10 term, in PySCF, with all electrons in x2c-TZVPPall and diffuse functions. The polarisability is the electronic part alone, from the dipole in small static fields."}, "checks_against_measurements": ["On 1 measured peak cross section of a transition metal's compound, BEB on Hartree–Fock's levels is off by 0.30 Å² (2.0%), but that is too few to judge. BEB on G₀W₀'s levels is off by 9.7%.", "The rates, and the cross sections away from the peak, aren't checked.", "On 23 measured first photoelectron bands of transition metals' compounds (mostly closed shells), G₀W₀ is off by a mean of 0.25 eV (2.6%) and at most 0.7 eV, which passes the limit of 5% that was set beforehand. Their deeper levels aren't checked.", "On 16 measured polarisabilities (of hydrides, halides, three metallocenes and OsO4), ωB97M-V is off by a mean of 0.31 Å³ (3.6%), which passes the limit of 6% that was set beforehand, as do its trends. It had no case like this one, so this counts as unchecked."], "vertical_ionisation_energy_eV": {"ωB97M-V": 8.1, "PBE0-D3(BJ)": 8.08, "r²SCAN-D4": 8.02, "B2GP-PLYP-D3(BJ)": 8.11, "CCSD(T)": 8.09}, "Hartree–Fock_orbitals_[binding_eV,kinetic_eV,electrons]": [[9.5, 45.4, 1, "moved to the ionisation energy"], [10.9, 17.3, 1], [10.9, 35.4, 1], [11.7, 45.6, 1], [12.0, 22.3, 2], [12.1, 25.4, 1], [12.6, 80.4, 1], [13.1, 24.7, 1], [13.6, 39.5, 1], [28.2, 15.6, 2], [47.5, 65.0, 3], [51.6, 65.2, 3], [78.0, 36.8, 1], [81.3, 36.9, 1]], "BEB_cross_section_Å²": {"10 eV": 0.167, "12 eV": 0.49, "15 eV": 1.79, "20 eV": 3.72, "30 eV": 5.89, "50 eV": 7.39, "70 eV": 7.62, "100 eV": 7.31, "200 eV": 5.73, "500 eV": 3.36, "1000 eV": 2.03}, "its_peak": {"eV": 68, "Å²": 7.63}, "BEB_rate_coefficient_for_Maxwellian_electrons_m³_per_s": {"kT = 2 eV": {"value": 3.3e-16, "with_the_methods'_highest_and_lowest_ionisation_energies": [3.3e-16, 3.4e-16]}, "kT = 3 eV": {"value": 2.3e-15, "with_the_methods'_highest_and_lowest_ionisation_energies": [2.3e-15, 2.4e-15]}, "kT = 5 eV": {"value": 1.4e-14, "with_the_methods'_highest_and_lowest_ionisation_energies": [1.4e-14, 1.4e-14]}, "kT = 10 eV": {"value": 6.2e-14, "with_the_methods'_highest_and_lowest_ionisation_energies": [6.2e-14, 6.2e-14]}}, "on_G₀W₀'s_levels": {"G₀W₀_levels_[binding_eV,kinetic_eV,electrons,make-up]": [[8.1, 65.4, 1, "56% Ti 3d, 33% Ti 4s"], [9.2, 101.5, 1, "91% Ti 3d"], [10.3, 20.4, 1, "66% H 1s"], [10.4, 25.4, 1, "58% H 1s"], [11.6, 24.1, 4, "90% Cl 3p"], [12.5, 26.0, 1, "82% Cl 3p"], [12.6, 32.6, 1, "73% Cl 3p"], [23.9, 15.8, 2, "92% Cl 3s"], [42.8, 64.6, 3, "99% Ti 3p", "DFT's"], [44.7, 65.0, 3, "99% Ti 3p", "DFT's"], [68.2, 36.6, 1, "99% Ti 3s", "DFT's"], [69.9, 36.7, 1, "99% Ti 3s", "DFT's"]], "BEB_cross_section_Å²": {"10 eV": 0.152, "12 eV": 0.689, "15 eV": 2.23, "20 eV": 4.31, "30 eV": 6.68, "50 eV": 8.26, "70 eV": 8.47, "100 eV": 8.09, "200 eV": 6.31, "500 eV": 3.68, "1000 eV": 2.23}, "its_peak": {"eV": 66, "Å²": 8.48}, "BEB_rate_coefficient_for_Maxwellian_electrons_m³_per_s": {"kT = 2 eV": 3.9e-16, "kT = 3 eV": 2.8e-15, "kT = 5 eV": 1.6e-14, "kT = 10 eV": 7.1e-14}, "agreement": "Its first level, at 8.14 eV, is 1% above ωB97M-V's vertical ionisation energy. Its peak is 11% above that on Hartree–Fock's levels, and its rate at kT = 3 eV is 20% above theirs."}, "in_ωB97M-V": {"dipole_moment_D": 3.28, "mean_polarisability_Å³": 9.46}, "atoms_in_ωB97X-D3(BJ)_Å": "Ti 0.000 0.000 0.000; H -0.555 -1.679 -0.033; Cl 1.742 1.067 0.941", "run_times": ["ωB97X-D3(BJ) relaxations of a neutral species, with its vibrations, and its single points in four functionals and with spin–orbit coupling, and its ions at that structure, its Hartree–Fock orbitals and its dipole in small fields, in PySCF (3 atoms): 712 s on 4 vCPUs (AMD EPYC).", "ωB97X-D3(BJ) single points of a neutral and its cation, with the neutral's Hartree–Fock orbitals and G0W0 levels, in PySCF (3 atoms): 23 s on 4 vCPUs (Intel Xeon)."]}